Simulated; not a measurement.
{"formula": "C14H13NOS", "space_group": "P2_1", "property": "Bader charges", "method": {"name": "r²SCAN+rVV10, with Bader's analysis of the density", "program": "our DFT code", "known_error": "In our tests on over 100 crystals, our DFT code's and VASP's mean charges of an element differed by 0.01 e in the median, and by about 0.3 e at most, in perchlorates, where our DFT code's match a calculation with all the electrons."}, "notes": ["Sites are numbered by element in the order of the structure's list, and are given only where an element's atoms differ by 0.05 e or more.", "A Bader charge is not an oxidation state: in a salt it's usually smaller, and in an alloy it also counts how the atoms share the space.", "Our own script averages the atoms' charges, and gives any maximum of the density on a bond between two like atoms of a non-metal or metalloid to those atoms.", "The remaining notes are on the crystal's structure and ground state.", "In a crystal of molecules, the gap in r²SCAN+rVV10 was typically 35 to 45% narrower than by G₀W₀ in our tests."], "values": {"mean_charges_e": {"C": 0.06, "H": 0.1, "O": -1.16, "N": -1.27, "S": 0.29}, "charges_of_unlike_sites_e": {"C1": -0.23, "C2": -0.29, "C3": 0.75, "C4": -0.04, "C5": -0.03, "C6": -0.04, "C7": -0.01, "C8": 0.37, "C9": -0.05, "C10": 0.0, "C11": -0.05, "C12": -0.05, "C13": -0.05, "C14": 0.54, "H1": 0.13, "H2": 0.08, "H3": 0.06, "H4": 0.06, "H5": 0.02, "H6": 0.02, "H7": 0.05, "H8": 0.09, "H9": 0.11, "H10": 0.02, "H11": 0.59, "H12": 0.05, "H13": 0.03}, "mean_basin_volumes_Å3": {"C": 10.3, "H": 6.2, "O": 15.7, "N": 15.7, "S": 24.8}}, "structure": {"cell": {"a": 5.752, "b": 12.678, "c": 7.904, "beta": 91.78}, "sites": [["C", "2a", 0.0279, 0, 0.2018], ["C", "2a", 0.072, 0.151, 0.0083], ["C", "2a", 0.052, 0.4116, 0.7016], ["C", "2a", 0.1907, 0.7711, 0.6786], ["C", "2a", 0.2429, 0.0483, 0.2191], ["C", "2a", 0.2335, 0.8533, 0.7923], ["C", "2a", 0.2675, 0.1351, 0.1091], ["C", "2a", 0.3197, 0.2841, 0.6151], ["C", "2a", 0.3471, 0.7528, 0.552], ["C", "2a", 0.3455, 0.6675, 0.4206], ["C", "2a", 0.4328, 0.9149, 0.7806], ["C", "2a", 0.4107, 0.3971, 0.348], ["C", "2a", 0.458, 0.3172, 0.4637], ["C", "2a", 0.4932, 0.2103, 0.7134], ["H", "2a", 0.0373, 0.2128, 0.9169], ["H", "2a", 0.0749, 0.8809, 0.3923], ["H", "2a", 0.0367, 0.7226, 0.6894], ["H", "2a", 0.1128, 0.8685, 0.8921], ["H", "2a", 0.1659, 0.2386, 0.5724], ["H", "2a", 0.1735, 0.6489, 0.3656], ["H", "2a", 0.2549, 0.4448, 0.3563], ["H", "2a", 0.377, 0.0198, 0.3069], ["H", "2a", 0.4213, 0.1841, 0.1039], ["H", "2a", 0.4012, 0.1475, 0.7785], ["H", "2a", 0.4662, 0.8307, 0.1401], ["H", "2a", 0.4657, 0.977, 0.8723], ["H", "2a", 0.416, 0.5944, 0.4751], ["O", "2a", 0.3709, 0.7699, 0.1681], ["N", "2a", 0.2554, 0.3717, 0.722], ["S", "2a", 0.142, 0.5619, 0.9524]], "relaxed_in": "r²SCAN+rVV10", "starting_structure": "a measured one from the Crystallography Open Database"}, "ground_state": {"method": "r²SCAN+rVV10", "program": "our DFT code", "energy_above_hull_meV_per_atom": 205, "magnetic_order": "none"}, "notes_on_the_results": {"notes": ["The basins leave out 3% of the cell, where the density is under 0.001 electrons per bohr³.", "The remaining notes are on the crystal's structure and ground state.", "Its volume ends 9% smaller than in the measured structure from which it began. The calculation leaves out thermal and zero-point expansion."]}, "run_times": {"this_property": ["Our DFT code, r²SCAN+rVV10 single point with Bader charges (60 atoms, 84 k-points): 23 s on 16 vCPUs (AMD EPYC)."]}}